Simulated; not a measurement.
{"formula": "LaPdCu2Ga2", "space_group": "Cmmm", "property": "electric field gradients and quadrupole couplings", "method": {"name": "r²SCAN", "program": "our DFT code", "known_error": "In our tests on 74 crystals, 83 quadrupole couplings of various elements lay typically 10% from the measured ones, and within 25% four times in five, though small ones can be far off."}, "notes": ["The gradients are for atoms at rest. Vzz is the tensor's principal value of largest size. A coupling is the size of eQVzz/h, for the isotope's tabulated quadrupole moment Q (Stone, IAEA, INDC(NDS)-0833, 2021).", "The gradient at Pd is what is left of large parts that cancel. In our repeats of gradients over 0.3 × 10²¹ V/m² that passed our other checks, our DFT code's and VASP's sizes differed by over a quarter at 3 of 36 sites of Pd and 12 of 55 of Pt."], "caution": "Some of these results are doubtful; see the notes after them.", "values": {"sites": {"La": {"Vzz_1e21_V_per_m2": 5.45, "asymmetry": 0.67, "isotope": "139La", "quadrupole_coupling_size_MHz": 27.2, "highest_NQR_line_MHz": 5.54}, "Pd": {"Vzz_1e21_V_per_m2": 6.24, "asymmetry": 0.79, "isotope": "105Pd", "quadrupole_coupling_size_MHz": 99.5, "highest_NQR_line_MHz": 27.3}, "Cu": {"Vzz_1e21_V_per_m2": -0.89, "asymmetry": 0.66, "Vzz_axis": "at 78° to its shortest bond (to Ga)", "isotope": "63Cu", "quadrupole_coupling_size_MHz": 4.75, "highest_NQR_line_MHz": 2.54}, "Ga": {"Vzz_1e21_V_per_m2": -5.78, "asymmetry": 0.33, "isotope": "69Ga", "quadrupole_coupling_size_MHz": 23.9, "highest_NQR_line_MHz": 12.2}}}, "structure": {"cell": {"a": 5.258, "b": 9.979, "c": 3.952}, "sites": [["La", "2a", 0, 0, 0], ["Pd", "2c", 0.5, 0, 0.5], ["Cu", "4f", 0.25, 0.25, 0.5], ["Ga", "4i", 0, 0.3206, 0]], "relaxed_in": "r²SCAN", "starting_structure": "a calculated one from the Open Quantum Materials Database"}, "ground_state": {"method": "r²SCAN", "program": "our DFT code", "energy_above_hull_meV_per_atom": 81, "magnetic_order": "none"}, "notes_on_the_results": {"notes": ["At Cu, a coarser mesh of k-points changes the gradient by 7%.", "By Löwdin's projections, Cu's d orbitals hold 9.70 electrons, and dxy + dx²−y² − (dxz + dyz)/2 − dz² is −0.03, with z along the axis of Vzz. These counts move charge from anions to cations, so they compare only between sites with like neighbours, and to about 0.03 electron. A positive imbalance makes Vzz more positive, but uneven p orbitals, which aren't counted, often outweigh it.", "At La, Pd and Ga, a coarser mesh of k-points may change the gradient by up to a quarter, or by 0.04 × 10²¹ V/m² where it is small."]}, "run_times": {"this_property": ["Our DFT code, r²SCAN single point with electric field gradients (6 atoms, 4,032 k-points): 23 s on 16 vCPUs (AMD EPYC).", "Our DFT code, r²SCAN single point with electric field gradients (6 atoms, 1,728 k-points): 33 s on 4 vCPUs (AMD EPYC).", "Our DFT code, r²SCAN single point (6 atoms, 840 k-points): 18 s on 4 vCPUs (AMD EPYC).", "Together these used 9.5 vCPU-minutes."]}}